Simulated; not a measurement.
{"formula": "BaPd4B", "space_group": "Pnma", "property": "surface energy and work function", "of": {"face": "(0 1 1)", "termination": "BaPd, with PdB at 1.12 Å beneath it as cut"}, "method": {"name": "r²SCAN on a slab", "program": "dft", "known_error": "In our r²SCAN tests, work functions were 0.2 eV too low on average and up to 0.7 (37 faces of 16 crystals), and five elements' mean surface energies within 21% of measurement; compounds' are untested."}, "notes": ["The surface stress is rough: in our test on one face of a metal, it went from 0.8 to 1.9 N/m with the mesh and the thickness.", "The cut breaks 29.3 Ba–Pd (3.18 to 3.64 Å), 12.2 Pd–Pd (2.78 to 2.89 Å), 4.9 Ba–B (3.40 Å), 4.9 Ba–Ba (3.70 Å) and 4.9 Pd–B (2.20 Å) bonds per nm², for the two new faces together.", "The slab is bare and stoichiometric. A learned potential (PET-OMat) chose its cut and starting positions, from which r²SCAN relaxed it. A reconstruction may have been missed, and no other thickness was tried."], "structure": {"cell": {"a": 6.14, "b": 5.642, "c": 12.064}, "sites": [["Ba", "4c", 0.1862, 0.25, 0.1645], ["Pd", "4c", 0.1077, 0.25, 0.7323], ["Pd", "4c", 0.4364, 0.25, 0.5595], ["Pd", "8d", 0.1664, 0.506, 0.4185], ["B", "4c", 0.097, 0.25, 0.5517]], "relaxed_in": "r²SCAN", "starting_structure": "a calculated one from the Materials Project", "slab": {"atoms": 48, "thickness_A": 10.2, "surface_cell": {"a": 6.14, "b": 13.32, "gamma": 90.0}}}, "values": {"surface_energy_J_per_m2": 1.04, "work_function_eV": 2.54, "tensile_surface_stress_averaged_over_directions_N_per_m": 1.3, "outer_atoms_move_out_from_slab_middle_A": {"Pd": -0.2, "Ba": -0.06}}, "ground_state": {"method": "r²SCAN", "program": "dft", "energy_above_hull_meV_per_atom": 0, "magnetic_order": "none"}, "run_times": {"this_property": ["The learned potential PET-OMat, first guess at the structure, which DFT may not use (24 atoms): 10 s on 4 vCPUs (AMD EPYC).", "The learned potential PET-OMat, screening and relaxations of candidate slabs, 4 runs: from 88 s (at most 112 atoms, 1 face) to 4.8 min (at most 112 atoms, 12 faces) on 16 vCPUs (AMD EPYC), summing to 12 min.", "r²SCAN relaxation in a fixed cell, 4 runs (cell with vacuum): from 38 s (24 atoms, 42 k-points, 4 steps) to 73 s (48 atoms, 21 k-points, 5 steps) on 16 vCPUs (AMD EPYC), summing to 3.7 min.", "r²SCAN single point, 7 runs: from 41 s (24 atoms, 90 k-points, cell with vacuum) to 89 s (48 atoms, 50 k-points, cell with vacuum) on 16 vCPUs (AMD EPYC), summing to 7.0 min.", "Together these used 6.0 vCPU-hours.", "These runs were for 4 cuts of its faces together."]}}